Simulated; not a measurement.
{"formula": "Ba2PdPuO6", "space_group": "Fm-3m", "property": "band gap", "method": {"name": "HSE06, without phonons or spin–orbit coupling", "program": "dft", "known_error": "We have no test on such magnets, and in our tests on four magnetic dioxides of actinides HSE06 missed the measured gap by 0.3 eV on average."}, "notes": ["Whether the gap is direct is judged in the zone of the magnetic cell, which is twice as large as the crystal's primitive cell and folds its bands.", "HSE06 with spin–orbit coupling isn't set up here for magnets.", "Spin–orbit coupling, which is left out, splits a partly filled f shell, and may change this gap markedly.", "The remaining notes are on the crystal's structure and ground state.", "A partly filled 5f shell has several states in r²SCAN, and a calculation can end in one that is up to 0.1 eV per atom above the lowest, with another gap and another ranking of the magnetic orders.", "r²SCAN puts the filled 5f levels of plutonium too high and the empty ones too low, so the real gap may be much wider than r²SCAN's, as it was by 1.5 to 2 eV in our tests of three dioxides.", "The ground state's two gaps alone don't show whether spin–orbit coupling has inverted the bands.", "r²SCAN can choose the wrong magnetic order, or give one to a crystal that really has none."], "caution": "Some of these results are doubtful; see the notes after them.", "structure": {"cell": {"a": 8.398}, "sites": [["Ba", "8c", 0.25, 0.25, 0.25], ["Pd", "4a", 0, 0, 0], ["Pu", "4b", 0.5, 0.5, 0.5], ["O", "24e", 0.2462, 0, 0]], "relaxed_in": "r²SCAN", "starting_structure": "a calculated one from the Open Quantum Materials Database"}, "values": {"band_gap_eV": 0.85, "gap_type": "indirect", "least_direct_gap_eV": 1.28, "band_gap_with_spin_orbit_eV": null}, "ground_state": {"method": "r²SCAN", "program": "dft", "energy_above_hull_meV_per_atom": 36, "band_gap_eV": 0.13, "band_gap_with_spin_orbit_eV": 0.35, "magnetic_order": "antiferromagnetic"}, "notes_on_the_results": {"notes": ["HSE06 can hold up moments and open a false gap in a compound of a 4d or 5d metal that is really a metal, as many ruthenates and molybdates are.", "The remaining notes are on the crystal's structure and ground state.", "The ground state's moments on plutonium are the spins alone, without the orbital moments that spin–orbit coupling brings. The real moments on plutonium, and their order, may be quite different, or they may vanish.", "In its magnetic order, a distortion strains the crystal by up to 0.5% and shifts atoms by up to 0.07 Å, which is averaged out in the structure that is given."]}, "run_times": {"this_property": ["HSE06 single point, 2 runs (20 atoms, 32 k-points, spin-polarised): 3.0 to 4.9 min each on 16 vCPUs (Intel Xeon).", "PBEsol+U single point, 8 runs (20 atoms, 8 k-points, spin-polarised): 19 to 34 s each on 4 vCPUs (Intel Xeon), summing to 3.3 min.", "PBEsol+U search for the lowest filling of the orbitals (20 atoms, 8 k-points, spin-polarised, light settings): 2.0 min on 4 vCPUs (Intel Xeon).", "Together these used 2.5 vCPU-hours."]}}